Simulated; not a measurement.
{"formula": "TaMnIrGa", "space_group": "F-43m", "property": "spin–orbit splittings at the band edges", "method": {"name": "r²SCAN with spin–orbit coupling", "program": "dft", "known_error": "In our tests on 11 semiconductors with no atom heavier than tellurium, r²SCAN's split-off energies were typically 5% under the measured ones (in Carrier and Wei, arXiv:cond-mat/0403409), while its gaps are usually too narrow, and its spin splittings have had only one test against measurement (Sakano et al., arXiv:1205.3005)."}, "notes": ["The bands, and so the gap, were made self-consistent with spin–orbit coupling, with no atom moved.", "The remaining notes are on the crystal's structure and ground state.", "In an intermetallic compound, boride, carbide or silicide of a transition metal, the gap in r²SCAN can be too wide as well as too narrow."], "caution": "Some of these results are doubtful; see the notes after them.", "values": {"r²SCAN_gap_without_the_coupling_eV": 0.27, "r²SCAN_gap_with_the_coupling_eV": 0.25, "valence_top_at": "Γ", "conduction_bottom_at": "X", "valence_split_off_energy_eV": 0.039, "valence_spin_splitting_meV": 0, "valence_spin_splitting_coefficient_α_eV_Å": "under 0.05", "conduction_spin_splitting_meV": 0, "conduction_spin_splitting_coefficient_α_eV_Å": "under 0.05"}, "structure": {"cell": {"a": 6.085}, "sites": [["Ta", "4a", 0, 0, 0], ["Mn", "4c", 0.25, 0.25, 0.25], ["Ir", "4d", 0.75, 0.75, 0.75], ["Ga", "4b", 0.5, 0.5, 0.5]], "relaxed_in": "r²SCAN", "starting_structure": "a calculated one from the Open Quantum Materials Database"}, "ground_state": {"method": "r²SCAN", "program": "dft", "energy_above_hull_meV_per_atom": 75, "magnetic_order": "none"}, "notes_on_the_results": {"notes": ["Without the coupling, the valence edge at Γ is a threefold level. With it, the edge there is twofold, counting spins, and a fourfold level lies 39 meV lower, which is the split-off energy. The coupling has the reverse of its sign in p orbitals, so papers often give this energy a minus sign.", "Without the coupling, the conduction edge at X has three levels within 458 meV. With it, the second pair of levels there lies 438 meV higher than the first, and the third 558 meV higher. The closest fit to one threefold level has a split-off energy of 239 meV. That doesn't count as a value, since levels so far apart may be unrelated, and fit by chance.", "Spins at the valence edge: the band's two branches lie within 1 meV of each other. Near Γ they have no splitting that is linear in k, or one with a coefficient under 0.05 eV Å.", "Spins at the conduction edge: the band's two branches lie within 1 meV of each other. Near X they have no splitting that is linear in k, or one with a coefficient under 0.05 eV Å. The fit gives about 0.010, which is too small to be resolved here."]}, "run_times": {"this_property": ["r²SCAN+SOC single point with band energies (4 atoms, 7×7×7 k-mesh, with a search for the band edges over many further k-points): 17 s on 4 vCPUs (AMD EPYC)."]}}